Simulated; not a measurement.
{"formula": "RhSi3P3", "space_group": "P2_1", "property": "surface energy and band edges", "of": {"face": "(1 0 1)", "termination": "Si, with 2 P at 0.18 Å beneath it as cut"}, "method": {"name": "r²SCAN on a slab, with HSE06 for the band edges that are marked so", "program": "dft", "known_error": "In our tests on ten faces, ionisation energies were on average 0.4 eV off in HSE06 and 0.8 in r²SCAN, and up to 1.1 and 1.7 too low (MgO), and seven faces' affinities 0.3 and 0.4 eV off on average, and up to 0.9 and 1.2; the surface energy is untested."}, "notes": ["The band edges are the crystal's own, and leave out the face's states in the gap.", "The cut parts a slightly buckled plane of atoms, and a face that ends in the whole plane can have very different values.", "The cut breaks 11.8 Si–P (2.27 to 2.34 Å) and 2.4 Rh–P (2.43 Å) bonds per nm², for the two new faces together.", "The slab is bare and stoichiometric. A learned potential (PET-OMat) chose its cut and starting positions, from which r²SCAN relaxed it, with its middle held. A reconstruction may have been missed.", "The remaining notes are on the crystal's structure and ground state.", "The gap in r²SCAN is typically 20 to 30% too narrow, by our tests."], "caution": "Some of these results are doubtful; see the notes after them.", "structure": {"cell": {"a": 6.065, "b": 5.865, "c": 13.061, "beta": 90.02}, "sites": [["Rh", "2a", 0.012, 0, 0.3795], ["Rh", "2a", 0.4849, 0.0705, 0.8796], ["Si", "2a", 0.0626, 0.531, 0.9299], ["Si", "2a", 0.0849, 0.3751, 0.4515], ["Si", "2a", 0.1604, 0.5019, 0.1821], ["Si", "2a", 0.3739, 0.9655, 0.715], ["Si", "2a", 0.3719, 0.9456, 0.4279], ["Si", "2a", 0.4683, 0.9487, 0.1727], ["P", "2a", 0.0305, 0.1123, 0.6747], ["P", "2a", 0.1133, 0.1436, 0.9267], ["P", "2a", 0.1304, 0.1136, 0.2111], ["P", "2a", 0.3589, 0.5785, 0.6814], ["P", "2a", 0.4034, 0.6869, 0.9476], ["P", "2a", 0.4386, 0.5535, 0.4301]], "relaxed_in": "r²SCAN", "starting_structure": "a guess, made by putting other elements into another crystal's structure, and relaxing or resizing it with learned potentials", "slab": {"atoms": 84, "thickness_A": 16.5, "surface_cell": {"a": 5.86, "b": 14.4, "gamma": 90.0}}}, "values": {"surface_energy_J_per_m2": 1.32, "ionisation_energy_eV": 5.51, "electron_affinity_eV": 4.09, "ionisation_energy_hse06_eV": 5.69, "electron_affinity_hse06_eV": 3.91, "gap_at_face_eV": 0.47, "filled_surface_states_above_valence_top_eV": 0.38, "empty_surface_states_below_conduction_bottom_eV": 0.57, "tensile_surface_stress_averaged_over_directions_N_per_m": 1.3, "outer_atoms_move_out_from_slab_middle_A": {"Si": -1.0}}, "ground_state": {"method": "r²SCAN", "program": "dft", "energy_above_hull_meV_per_atom": 26, "magnetic_order": "none"}, "notes_on_the_results": {"notes": ["Relaxing forms new P–P bonds of 2.16 Å.", "It moves Si atoms by up to 1.8 Å, so the values are of a face that has rearranged, and may no longer end as it was cut.", "The band edges in HSE06 rest on its gap for the crystal, of 1.78 eV. In our tests on eight semiconductors of Ru or Ir, HSE06's gaps were 0.3 eV wider than measured on average, and r²SCAN's were the nearer in six.", "The remaining notes are on the crystal's structure and ground state.", "The crystal lies 26 meV per atom above another structure of this formula, one from our own calculations in space group Cm."]}, "run_times": {"this_property": ["The learned potential PET-OMat, first guess at the structure, which DFT may not use (28 atoms): 13 s on 4 vCPUs (Intel Xeon).", "The learned potential PET-OMat, screening and relaxations of candidate slabs, 5 runs (at most 128 atoms): from 83 s (1 face) to 12 min (13 faces) on 16 vCPUs (AMD EPYC), summing to 24 min.", "r²SCAN relaxation in a fixed cell, 10 runs (cell with vacuum): from 14 s (28 atoms, 9 k-points, 6 steps) to 8.7 min (168 atoms, 14 k-points, 10 steps) on 16 vCPUs (AMD EPYC), summing to 21 min.", "r²SCAN single point, 5 runs (28 atoms): from 15 s (6 k-points, cell with vacuum) to 31 s (40 k-points) on 4 vCPUs (AMD EPYC), summing to 2.0 min.", "r²SCAN single point, 25 runs: from 12 s (28 atoms, 70 k-points) to 8.7 min (168 atoms, 30 k-points, cell with vacuum) on 16 vCPUs (AMD EPYC), summing to 55 min.", "r²SCAN single point with band energies, 3 runs (cell with vacuum): from 56 s (56 atoms, 16 k-points, bands at 22 k-points) to 12 min (168 atoms, 30 k-points, bands at 14 k-points) on 16 vCPUs (AMD EPYC), summing to 15 min.", "r²SCAN single point with band energies, 2 runs (28 atoms, bands at 1 k-point): 20 s (18 k-points) and 25 s (36 k-points) on 4 vCPUs (AMD EPYC).", "HSE06 single point with band energies (28 atoms, 36 k-points, bands at 7 k-points): 43 s on 32 vCPUs (AMD EPYC).", "HSE06 single point, 4 runs (cell with vacuum): from 27 s (28 atoms, 6 k-points) to 10 min (112 atoms, 4 k-points) on 16 vCPUs (AMD EPYC), summing to 15 min.", "Together these used 35 vCPU-hours.", "These runs were for 6 cuts of its faces together."]}}